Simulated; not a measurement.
{"formula": "ScHfSe3", "space_group": "C2/m", "property": "relaxed structure and formation energy", "method": {"name": "r²SCAN", "program": "dft", "known_error": "On compounds other than oxides and halides in our tests, it missed measured formation enthalpies by 0.06 eV per atom and volumes by 1.6% on average. Its competing phases and elements may have used any of our builds. Put on one zero, their energies agreed within 0.13 meV per atom in nine of ten, but about one magnetic run in fifty ended in another state."}, "notes": ["A learned potential took the relaxation's first steps, and DFT finished it. No distortion of lower symmetry was looked for, except any that an order of spins or orbitals brings, so the crystal may be unstable against one.", "The values with spin–orbit coupling rest on a further run, with no atom moved. All the others leave it out.", "The hull is built from a list of measured and predicted phases of these elements, in the same method. Most of those were relaxed by a learned potential and then loosely by DFT, which in a few left the potential's cell as it was.", "In our tests the cohesive energies of 22 transition metals missed by 0.4 eV per atom on average, and a compound carries its elements' errors in proportion.", "The states at the Fermi level are averaged over about 0.1 eV.", "A label such as Se1 counts that element's sites, in the structure's order.", "The formation energy is relative to hcp Sc (ferromagnetic in r²SCAN, unlike the real metal; the moments lower that metal by about 40 meV per Sc atom), hcp Hf and trigonal Se.", "Our list of phases has no other structure of this formula, so none was compared."], "structure": {"cell": {"a": 6.565, "b": 11.492, "c": 6.573, "beta": 109.62}, "sites": [["Sc", "4g", 0, 0.1636, 0], ["Hf", "4h", 0, 0.3389, 0.5], ["Se", "4i", 0.2525, 0, 0.2486], ["Se", "8j", 0.2484, 0.1678, 0.7456]], "relaxed_in": "r²SCAN", "before_relaxation": {"source": "a calculated one from the Alexandria database", "space_group": "C2/m", "cell": {"a": 6.569, "b": 11.493, "c": 6.587, "beta": 109.87}, "sites": [["Sc", "4g", 0, 0.1654, 0], ["Hf", "4h", 0, 0.3364, 0.5], ["Se", "4i", 0.2524, 0, 0.2489], ["Se", "8j", 0.2484, 0.1646, 0.7458]]}}, "values": {"formation_energy_eV_per_atom": -1.671, "energy_above_hull_meV_per_atom": 46, "cohesive_energy_eV_per_atom": 5.27, "band_gap_eV": 0.0, "states_at_fermi_level_per_eV_per_atom": 0.35, "unenhanced_sommerfeld_coefficient_mJ_per_K2_per_mol_of_atoms": 0.83, "density_g_per_cm3": 6.55, "volume_Å3_per_atom": 23.36, "magnetic_order": "none", "formation_energy_with_spin_orbit_eV_per_atom": -1.668, "band_gap_with_spin_orbit_eV": 0.0, "states_at_fermi_level_with_spin_orbit_per_eV_per_atom": 0.36, "dimensions_of_bonding": 3, "is_polar": false, "nearest_neighbours_Å": {"Hf–Se": 2.64, "Sc–Se": 2.67}, "neighbours": {"Sc": "6 Se (2 at 2.67, 2 at 2.70 and 2 at 2.72 Å) [ScSe₆ octahedron]", "Hf": "6 Se (2 at 2.64, 2 at 2.67 and 2 at 2.71 Å) [HfSe₆ octahedron]", "Se1": "2 Hf at 2.64 Å and 2 Sc at 2.67 Å", "Se2": "2 Hf at 2.67 and 2.71 Å and 2 Sc at 2.70 and 2.72 Å"}, "shortest_distances_of_other_pairs_Å": {"Hf–Hf": 3.7, "Sc–Sc": 3.76, "Sc–Hf": 3.79}, "lowest_mixture_of_other_formulas": [{"formula": "Sc2Se3", "space_group": "Fddd", "share_of_atoms": 0.5, "formation_energy_eV_per_atom": -1.97, "structure_is_from": "the Materials Project"}, {"formula": "HfSe2", "space_group": "P-3m1", "share_of_atoms": 0.3, "formation_energy_eV_per_atom": -1.554, "structure_is_from": "the Materials Project"}, {"formula": "HfSe", "space_group": "P-6m2", "share_of_atoms": 0.2, "formation_energy_eV_per_atom": -1.331, "structure_is_by_analogy": true}], "energy_above_that_mixture_meV_per_atom": 46}, "notes_on_the_results": {"notes": ["Through its 6 Se, Sc shares edges with 3 Sc and 4 Hf, and corners with 4 Hf. Through its 6 Se, Hf shares edges with 4 Sc and 3 Hf, and corners with 4 Sc.", "No lower state came from starting with parallel or opposed spins."]}, "run_times": {"relaxation_and_ground_state": ["The learned potential PET-MAD, first guess at the structure, which DFT may not use (10 atoms): 12 s on 4 vCPUs (AMD EPYC).", "r²SCAN single point, 3 runs (10 atoms): from 14 s (36 k-points, spin-polarised) to 17 s (160 k-points, light settings) on 4 vCPUs (AMD EPYC), summing to 46 s.", "r²SCAN single point, 9 runs: from 9 s (10 atoms, 135 k-points, spin-polarised, light settings) to 27 s (20 atoms, 80 k-points, spin-polarised, light settings) on 16 vCPUs (AMD EPYC), summing to 2.6 min.", "r²SCAN relaxation (10 atoms, 192 k-points, 6 steps): 19 s on 16 vCPUs (AMD EPYC).", "r²SCAN single point with band energies (10 atoms, 192 k-points, bands at 282 k-points): 17 s on 16 vCPUs (AMD EPYC).", "r²SCAN single point with density of states (10 atoms, 100 k-points, 800-point k-mesh for the density of states): 11 s on 16 vCPUs (AMD EPYC).", "r²SCAN+SOC single point with density of states (10 atoms, 100 k-points, 800-point k-mesh for the density of states): 50 s on 16 vCPUs (AMD EPYC).", "Together these used 71 vCPU-minutes."]}}